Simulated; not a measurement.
{"formula": "Mg4Au2In5", "space_group": "P2/m", "property": "plasma frequency and Fermi velocity", "method": {"name": "r²SCAN", "program": "The DFT code and BoltzTraP2 26.3.1", "known_error": "In our tests on 28 metals, its plasma frequencies missed the measured ones by 13% in the median and were mostly too high, most of all in the magnets Fe and FeSn, at 1.7 and 2.6 times the measured."}, "notes": ["BoltzTraP2 interpolated the bands from 13862 irreducible k-points. The sums over the Fermi surface are at 300 K, without spin–orbit coupling. The plasma frequency is Drude's, unscreened. All electrons are taken to have one mean free path λ, which isn't calculated. Correlations that make electrons heavier are left out."], "structure": {"cell": {"a": 7.692, "b": 3.274, "c": 9.509, "beta": 92.87}, "sites": [["Mg", "2m", 0.2904, 0, 0.5732], ["Mg", "2m", 0.2955, 0, 0.1425], ["Au", "2n", 0.4125, 0.5, 0.3612], ["In", "1b", 0, 0.5, 0], ["In", "2n", 0.0321, 0.5, 0.3319], ["In", "2n", 0.353, 0.5, 0.8647]], "relaxed_in": "r²SCAN", "starting_structure": "a calculated one from the Alexandria database"}, "values": {"plasma_frequency_eV": 6.35, "rms_fermi_velocity_1e5_m_per_s": 10.2, "resistivity_times_mean_free_path_1e-16_ohm_m2": 13.1, "lowest_plasma_frequency_eV": 5.76, "highest_plasma_frequency_eV": 7.19, "resistivity_times_mean_free_path_along_best_axis_1e-16_ohm_m2": 11.0, "resistivity_times_mean_free_path_along_worst_axis_1e-16_ohm_m2": 15.1}, "ground_state": {"method": "r²SCAN", "program": "dft", "energy_above_hull_meV_per_atom": 17, "magnetic_order": "none"}, "notes_on_the_results": {"notes": ["The plasma frequency is 7.19 eV along b, 5.99 at 4° from the normal to the bc plane and 5.76 at 4° from c, with a root mean square of 6.35. On their own k-mesh, these sums have 0.33 states per eV and atom at the Fermi level.", "The resistivity times λ is 11.0 × 10⁻¹⁶ Ω m² along b, 14.0 at 8° from the normal to the bc plane and 15.1 at 8° from c, with a harmonic mean of 13.1."]}, "run_times": {"this_property": ["r²SCAN single point with band energies, 24 runs (11 atoms, 180 k-points): from 12 s (bands at 95 k-points) to 61 s (bands at 1,386 k-points) on 16 vCPUs, summing to 12 min.", "BoltzTraP2, band interpolation and Boltzmann transport, 4 runs (11 atoms): from 10 s (7 bands, 95 irreducible k-points) to 27 s (9 bands, 1,770 irreducible k-points) on 4 vCPUs (AMD EPYC), summing to 68 s.", "BoltzTraP2, band interpolation and Boltzmann transport, 2 runs (11 atoms, 9 bands): 66 s (4,962 irreducible k-points) and 13 min (13,862 irreducible k-points) on 32 vCPUs (AMD EPYC).", "Together these used 11 vCPU-hours."]}}